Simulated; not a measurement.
{"formula": "Mn2NbGa", "space_group": "P4/mmm", "property": "relaxed structure and formation energy", "method": {"name": "r²SCAN", "program": "dft", "known_error": "On magnetic metals in our tests, it missed measured formation enthalpies by 0.08 eV per atom and volumes by 2% on average. Its competing phases and elements may have used any of our builds. Put on one zero, their energies agreed within 0.13 meV per atom in nine of ten, but about one magnetic run in fifty ended in another state."}, "notes": ["A learned potential took the relaxation's first steps, and DFT finished it. No distortion of lower symmetry was looked for, except any that an order of spins or orbitals brings, so the crystal may be unstable against one.", "The hull is built from a list of measured and predicted phases of these elements, in the same method. Most of those were relaxed by a learned potential and then loosely by DFT, which in a few left the potential's cell as it was.", "In our tests the cohesive energies of 22 transition metals missed by 0.4 eV per atom on average, and a compound carries its elements' errors in proportion.", "The states at the Fermi level are averaged over about 0.1 eV.", "r²SCAN can give a metal moments that are too large, or that the real one lacks, and can choose the wrong order.", "r²SCAN's large moments on Mn made several metals' volumes over 5% too large in our tests."], "structure": {"cell": {"a": 3.289, "c": 5.616}, "sites": [["Mn", "2g", 0, 0, 0.255], ["Nb", "1c", 0.5, 0.5, 0], ["Ga", "1d", 0.5, 0.5, 0.5]], "relaxed_in": "r²SCAN", "before_relaxation": {"source": "a calculated one from the Alexandria database", "space_group": "P4/mmm", "cell": {"a": 3.155, "c": 5.66}, "sites": [["Mn", "2g", 0, 0, 0.2572], ["Nb", "1c", 0.5, 0.5, 0], ["Ga", "1d", 0.5, 0.5, 0.5]]}}, "values": {"formation_energy_eV_per_atom": -0.161, "energy_above_hull_meV_per_atom": 84, "cohesive_energy_eV_per_atom": 4.09, "band_gap_eV": 0.0, "states_at_fermi_level_per_eV_per_atom": 0.58, "unenhanced_sommerfeld_coefficient_mJ_per_K2_per_mol_of_atoms": 1.37, "density_g_per_cm3": 7.45, "volume_Å3_per_atom": 15.19, "magnetic_order": "antiferromagnetic", "kind_of_order_is_decided_in_this_method": true, "net_moment_μB_per_formula_unit": 0.0, "dimensions_of_bonding": 3, "is_polar": false, "nearest_neighbours_Å": {"Mn–Ga": 2.7, "Mn–Nb": 2.73}, "neighbours": {"Mn": "4 Ga at 2.70 Å, 4 Nb at 2.73 Å and 2 Mn at 2.75 and 2.86 Å", "Nb": "8 Mn at 2.73 Å, 2 Ga at 2.81 Å and 4 Nb at 3.29 Å", "Ga": "8 Mn at 2.70 Å and 2 Nb at 2.81 Å"}, "shortest_distances_of_other_pairs_Å": {"Ga–Ga": 3.29}, "lowest_mixture_of_other_formulas": [{"formula": "Nb3Ga2", "space_group": "P4/mbm", "share_of_atoms": 0.417, "formation_energy_eV_per_atom": -0.449, "structure_is_from": "the Materials Project"}, {"formula": "Mn3Ga", "space_group": "I4/mmm", "share_of_atoms": 0.333, "formation_energy_eV_per_atom": -0.172, "structure_is_from": "the Materials Project"}, {"formula": "Mn", "share_of_atoms": 0.25}], "energy_above_that_mixture_meV_per_atom": 84}, "notes_on_the_results": {"notes": ["The formation energy is relative to antiferromagnetic δ-Mn (lower in r²SCAN than its usual form), bcc Nb and α-Ga.", "Another structure of this formula, one from the Materials Project in space group Fm-3m, lies 33 meV per atom below the crystal. That structure has a formation energy of −0.194 eV per atom and 15.0 Å³ per atom, and is listed with 4 atoms in its primitive cell. On its own mesh of k-points, that structure's gap is zero in r²SCAN."]}, "run_times": {"relaxation_and_ground_state": ["The learned potential PET-OMat, first guess at the structure, which DFT may not use (4 atoms): 10 s on 4 vCPUs (Intel Xeon).", "r²SCAN single point, 3 runs (4 atoms, spin-polarised): from 9 s (150 k-points) to 15 s (512 k-points, light settings) on 4 vCPUs (Intel Xeon), summing to 37 s.", "r²SCAN relaxation, 2 runs (4 atoms, spin-polarised): 25 s (648 k-points, 8 steps) and 30 s (576 k-points, 6 steps) on 4 vCPUs (Intel Xeon).", "r²SCAN relaxation, 3 runs (spin-polarised): from 12 s (8 atoms, 288 k-points, 6 steps) to 24 s (4 atoms, 3,584 k-points, 5 steps) on 16 vCPUs (Intel Xeon), summing to 55 s.", "r²SCAN single point, 20 runs (spin-polarised): from 8 s (4 atoms, 512 k-points, light settings) to 52 s (8 atoms, 726 k-points) on 4 vCPUs (Intel Xeon), summing to 5.6 min.", "r²SCAN single point with band energies (8 atoms, 726 k-points, bands at 164 k-points, spin-polarised): 21 s on 16 vCPUs (Intel Xeon).", "Together these used 50 vCPU-minutes."]}}